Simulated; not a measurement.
{"formula": "Ag2WO4", "space_group": "Fd-3m", "property": "relaxed structure and ground state", "method": {"name": "PBEsol", "program": "VASP 6.6.1", "in_general": "The crystal is relaxed with density functional theory in VASP, a plane-wave PAW code, using PBEsol, a GGA functional, with spin. DFT starts from a learned potential's guess (PET-MAD or PET-OMat) where that lies near the starting structure, and from the starting structure too where the guess goes far. A few collinear magnetic orders are tried wherever a moment survives, and the relaxation keeps the starting symmetry unless such an order lowers it. All this is at 0 K, for perfectly ordered crystals, without zero-point energy, spin–orbit coupling, a Hubbard U or long-range dispersion forces. VASP gives the energies, forces and stresses, and our own optimiser moves the atoms and the cell, with the stress corrected for the finite cutoff."}, "structure": {"origin_choice": 2, "cell": {"a": 9.274}, "sites": [["Ag", "16c", 0, 0, 0], ["W", "8b", 0.375, 0.375, 0.375], ["O", "32e", 0.2634, 0.2634, 0.2634]], "relaxed_in": "PBEsol", "starting_structure": "a calculated one from the Open Quantum Materials Database", "before_relaxation": {"space_group": "Fd-3m", "origin_choice": 2, "cell": {"a": 9.34}, "sites": [["Ag", "16c", 0, 0, 0], ["W", "8b", 0.375, 0.375, 0.375], ["O", "32e", 0.2635, 0.2635, 0.2635]]}}, "values": {"volume_Å3_per_atom": 14.24, "density_g_per_cm3": 7.72, "formation_energy_eV_per_atom": -1.208, "band_gap_eV": 1.47, "least_direct_gap_eV": 1.47, "magnetic_order": "none"}, "notes_on_the_results": {"notes": ["Relaxed Ag₂WO₄: space group Fd-3m, 14 atoms in the primitive cell, 14.24 Å³ per atom, 7.72 g/cm³", "Neighbours: Ag has 6 O at 2.45 Å [AgO₆ octahedron, angles 84 to 96°]. W has 4 O at 1.79 Å [WO₄ tetrahedron]. O has 1 W at 1.79 Å and 3 Ag at 2.45 Å. The shortest Ag–Ag distance is 3.28 Å and Ag–W 3.84 Å.", "Formation energy: −1.208 eV per atom, from fcc Ag (space group Fm-3m), bcc W (space group Im-3m) and O₂ molecules.", "Magnetism: no moments survive from a start with parallel spins.", "Band gap (PBEsol): 1.47 eV, direct, at Γ."]}, "run_times": {"this_calculation": ["The learned potential PET-MAD, first guess at the structure, which DFT may not use (14 atoms): 17 s on 4 vCPUs (AMD EPYC).", "VASP, PBEsol single point, 2 runs (14 atoms): 47 s (5×5×5 k-mesh) and 1.8 min (3×3×3 k-mesh, spin-polarised, light settings) on 16 vCPUs.", "The learned potential PET-OMat, finite-difference Hessian to precondition DFT's relaxation (14 atoms): 11 s on 4 vCPUs (AMD EPYC).", "VASP, PBEsol relaxation (14 atoms, 3×3×3 k-mesh, 4 steps): 69 s on 16 vCPUs (AMD EPYC).", "VASP, PBEsol single point with band energies (14 atoms, 4×4×4 k-mesh, bands at 34 k-points): 1.7 min on 16 vCPUs (Intel Xeon).", "Together these used 90 vCPU-minutes."]}}